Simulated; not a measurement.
{"material": "amorphous In₆₁Si₂₁Ga₁₁W₇ oxide", "nominal_atomic_percent": {"Ga": 4.06, "In": 22.51, "O": 63.1, "Si": 7.75, "W": 2.58}, "how_its_cells_were_made": "The learned potential PET-MAD-S 1.6 cooled 6 melts of about 98 atoms (starting temperature 3200 to 3900 K) at 70 to 87 K/ps, with its pressure corrected to DFT's, to 45% of their starting temperature, and then to 300 K in a few ps. VASP, in r²SCAN+rVV10 without spin, then relaxed each glass's atoms and volume at 0 K. Springs kept the hot anions from pairing. So fast a quench leaves more disorder than a real glass has, and the composition may really crystallise or unmix.", "cell": "Number 2 of 5. One cell's values scatter about the glass's.", "atoms_in_the_cell": {"Ga": 4, "In": 22, "O": 61, "Si": 8, "W": 2}, "structure": {"method": "A learned potential's quench, last relaxed in r²SCAN+rVV10 by our DFT code.", "cubic_cell_side_angstrom": 10.673, "positions_angstrom": {"Ga": [[8.04, 7.3, 8.31], [0.85, 9.49, 8.4], [9.92, 10.35, 3.37], [8.67, 1.12, 9.36]], "In": [[2.87, 3.13, 4.66], [9.21, 8.96, 0.38], [2.91, 3.03, 1.25], [3.81, 0.5, 10.32], [2.56, 7.24, 5.69], [5.6, 4.87, 2.87], [1.85, 8.36, 0.3], [7.84, 5.4, 0.41], [7.69, 0.56, 6.1], [7.79, 4.05, 5.01], [6.54, 7.24, 5.67], [6.22, 9.54, 8.73], [4.45, 1.77, 7.29], [8.12, 3.98, 7.98], [10.55, 7.43, 2.79], [2.43, 5.78, 2.84], [0.55, 0.82, 5.76], [0.01, 5.99, 10.31], [0.37, 4.8, 5.72], [0.61, 0.73, 0.86], [2.78, 9.78, 3.42], [7.93, 2.2, 2.12]], "O": [[5.51, 1.48, 9.05], [6.72, 3.83, 9.61], [6.46, 5.08, 6.92], [0.99, 2.67, 10.53], [9.15, 4.83, 6.35], [0.52, 6.95, 6.21], [3.69, 7.24, 10.32], [6.27, 6.88, 0.41], [1.73, 5.9, 9.23], [0.97, 2.79, 5.29], [9.71, 1.11, 2.12], [2.76, 0.69, 6.26], [9.57, 2.64, 8.87], [3.38, 8.99, 1.62], [8.75, 5.78, 9.16], [3.46, 4.72, 0.27], [4.48, 6.37, 5.97], [8.65, 7.56, 6.57], [2.27, 5.21, 4.94], [3.93, 1.41, 3.75], [0.98, 3.92, 7.75], [3.79, 9.13, 5.2], [5.17, 9.51, 10.54], [6.24, 2.92, 3.87], [1.05, 0.02, 3.91], [0.29, 9.31, 1.69], [4.4, 6.59, 2.27], [9.11, 3.42, 3.37], [1.2, 3.7, 2.47], [9.2, 6.99, 1.09], [2.59, 0.98, 1.34], [9.77, 4.45, 1.0], [6.9, 5.81, 4.17], [2.83, 2.06, 8.78], [5.9, 8.76, 2.42], [4.19, 5.34, 8.43], [9.89, 8.53, 4.42], [2.34, 8.83, 7.29], [6.32, 7.74, 7.68], [7.75, 0.16, 8.1], [9.29, 0.61, 4.88], [0.17, 8.15, 9.61], [0.58, 0.89, 7.9], [1.26, 6.59, 1.3], [10.48, 9.46, 6.82], [5.65, 0.97, 5.64], [4.53, 10.24, 7.69], [10.45, 5.51, 3.56], [4.24, 3.64, 6.36], [6.53, 0.55, 3.16], [6.97, 9.2, 4.83], [7.87, 8.56, 9.61], [1.95, 7.71, 3.7], [4.9, 2.25, 0.64], [6.92, 4.02, 1.57], [9.9, 0.04, 10.12], [8.38, 9.51, 2.47], [7.64, 2.59, 6.5], [3.72, 4.06, 2.97], [7.44, 1.58, 0.1], [1.99, 10.13, 9.82]], "Si": [[10.31, 4.21, 2.55], [6.11, 2.46, 10.24], [6.98, 9.6, 3.26], [10.07, 8.11, 5.99], [3.25, 5.72, 9.71], [4.84, 5.1, 6.96], [3.38, 9.88, 6.6], [5.5, 1.49, 4.11]], "W": [[1.01, 2.48, 8.72], [4.96, 7.91, 1.04]]}}, "density": {"method": "The volume that VASP's r²SCAN+rVV10 gave after the learned potential's quench.", "known_error": "It was 4% from the measured density (root mean square) in 45 oxide glasses and dense films.", "g_per_cm3": 5.97}, "thermal_conductivity": {"method": "Calculated by the harmonic theory of Allen and Feldman, in r²SCAN+rVV10 without spin, by our plane-wave PAW DFT code. That relaxed the cell's atoms again at its volume, to 0.003 eV/Å, and found its force constants by perturbation theory, at 500 eV and Γ. They were interpolated to 4×4×4 wavevectors, with the long-ranged forces of the Born charges. A mode's diffusivity sums its couplings to the others by the heat flux, and we gave that sum's delta function a Gaussian's standard deviation of 1.2 meV, which is four spacings of the lower half of the modes. The modes have Bose–Einstein statistics, and the structure is frozen at every temperature. Anharmonicity, the long free paths of sound waves, any electrons' heat and a film's interfaces are left out.", "known_error": "It usually reads low, and it failed its check on films. For about 55 bulk oxide glasses at room temperature, it gave a median 0.8 of the measured value, and 0.65 to 1.1 for eight in ten. About a quarter of those were measured as diffusivities, which we multiplied by our own heat capacities. For 19 oxide and nitride films the median was 0.8 too, but that range was 0.5 to 1.6, and it predicted the changes between one laboratory's films no better than assuming none. In–Zn and In–Ga–Zn oxides read 0.45 to 0.75, and no oxide of Hf or Zr could be checked. Other temperatures are nearly unchecked, and the cold values can be much lower still, as Si₃N₄'s was at 100 K.", "at_300_k_w_per_m_k": 0.709, "along_x_y_and_z_at_300_k_w_per_m_k": [0.738, 0.687, 0.701], "by_temperature_w_per_m_k": {"100 K": 0.401, "150 K": 0.527, "200 K": 0.611, "250 K": 0.668, "300 K": 0.709, "400 K": 0.759, "500 K": 0.787, "600 K": 0.804}}, "dielectric_response": {"method": "Perturbation theory in r²SCAN+rVV10 by our DFT code, on a shifted 2×2×2 mesh, with the ions' part from the harmonic modes at Γ. One soft mode can dominate that part in a cell.", "known_error": "These weren't themselves checked against measurements. In 356 oxide cells both constants were a median 2% above those of a method in VASP, whose static constant erred by about 25% against measured oxides. That one was 1.6 to 1.8 times too high for five of nine films with much La or Zr, and only 0.4 to 0.6 of the four highest measured constants, those of Nb₂O₅, SrTa₂O₆, LaLuO₃ and a bismuth borate.", "electronic_dielectric_constant": 3.85, "static_dielectric_constant": 14.9, "mean_born_charges_e": {"Ga": 3.06, "In": 3.33, "O": -2.05, "Si": 3.39, "W": 6.1}}, "notes_on_the_results": {"remarks": ["One melt gave no relaxation. The relaxation stalled."]}, "run_times": ["r²SCAN+rVV10 relaxation, perturbation theory with a field and Allen–Feldman sums in our DFT code (97 atoms): 500 s on 16 vCPUs (AMD EPYC)."]}